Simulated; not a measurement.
{"formula": "Fe(HF2)F2", "space_group": "C2/c", "property": "refractive index and optical absorption", "method": {"name": "r²SCAN+U+rVV10 by independent particles, moved to HSE06's gap, without excitons, local fields, phonons or spin–orbit coupling", "program": "dft", "known_error": "We have no test on magnets, and in our tests on 54 other crystals with direct gaps over 1.2 eV, it missed the refractive index measured below the gap by 3% on average."}, "notes": ["In a magnet one shift for all transitions is crude, and those within an ion's own shell, which colour many such crystals, are missing. Local fields would lower the index and the absorption most for light polarised perpendicular to its layers. In our tests on four layered semiconductors, that index less the one within the layers was 0.2 to 0.6 too high, so a large birefringence may be half the real one, and a small one many times too small or of the wrong sign.", "The onsets share the error of HSE06's gap. In our tests on 44 magnetic insulators of 3d metals, HSE06 missed the measured gap, mostly an edge of absorption, by 0.7 eV on average, and was usually too wide.", "The remaining notes are on the crystal's structure and ground state.", "In our tests on five chlorides and bromides, the gap in r²SCAN with a U was up to 1.5 eV too narrow. We have tested no fluoride, whose gap may be several eV too narrow.", "r²SCAN+U+rVV10 can choose the wrong magnetic order, or give one to a crystal that really has none."], "caution": "The crystal's structure or ground state is in some doubt; see the notes after the results.", "structure": {"cell": {"a": 5.161, "b": 11.52, "c": 5.044, "beta": 122.14}, "sites": [["Fe", "4e", 0, 0.0754, 0.25], ["H", "4e", 0, 0.6811, 0.25], ["F", "8f", 0.2239, 0.0527, 0.699], ["F", "8f", 0.2134, 0.3141, 0.7363]], "relaxed_in": "r²SCAN+U+rVV10 (U = 2.5 eV on Fe)", "starting_structure": "a calculated one from the Alexandria database"}, "values": {"refractive_index_at_long_wavelengths": 1.54, "electronic_permittivity": 2.37, "refractive_index_at_589_nm": 1.56, "refractive_index_at_589_nm_by_polarisation": {"along b": 1.53, "at 57° from c": 1.54, "at 25° from a": 1.61}, "birefringence_at_long_wavelengths": 0.074, "birefringence_at_589_nm": 0.078, "abbe_number": 40, "onset_of_direct_absorption_at_1_per_μm_eV": 5.24, "onset_above_band_gap_eV": 0.06, "onset_of_direct_absorption_at_10_per_μm_eV": 5.51, "direct_absorption_at_589_nm_per_μm": 0, "efficiency_of_an_ideal_solar_cell_0.5_μm_thick_by_direct_absorption_percent": 0.0}, "ground_state": {"method": "r²SCAN+U+rVV10", "program": "dft", "energy_above_hull_meV_per_atom": 76, "magnetic_order": "antiferromagnetic"}, "notes_on_the_results": {"notes": ["Every transition is moved up by 1.36 eV, which makes the least direct gap 5.21 eV, as in HSE06. The band gap in HSE06 is 5.18 eV, and without phonons nothing is absorbed between the two.", "The transition across r²SCAN+U+rVV10's least direct gap is forbidden or nearly so: its Kane energy 2|p|²/m is under 0.01 eV. No transition at that point up to 3.0 eV higher has a mean Kane energy of 1 eV.", "Some polarisation reaches 1 per μm at 5.23 eV, and at 5.33 eV all of them do, a spread of 0.10 eV. The first polarisation lies at 15° from a and the last nearly perpendicular to the ab plane, 89° apart.", "Up to 12 eV, the mean ε₂, smoothed by 0.1 eV, has peaks of 0.59 at 5.5 eV, 2.4 at 6.5 eV, 2.2 at 7.5 eV and 2.0 at 8.8 eV.", "The remaining notes are on the crystal's structure and ground state.", "The crystal's relaxation moved far from the starting structure."]}, "run_times": {"this_property": ["HSE06 single point with band energies (24 atoms, 24 k-points, bands at 5 k-points, spin-polarised): 76 s on 16 vCPUs (Intel Xeon).", "r²SCAN+U+rVV10 single point with independent-particle optics (24 atoms, 192 k-points, 171 bands, k·p interpolation between the k-points, spin-polarised): 2.0 min on 16 vCPUs (Intel Xeon).", "r²SCAN+U+rVV10 single point with independent-particle optics (24 atoms, 192 k-points, 1 k-point for the optics, 58 empty bands, spin-polarised): 95 s on 16 vCPUs (Intel Xeon).", "Together these used 77 vCPU-minutes."]}}